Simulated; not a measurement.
{"subject": "Segregation of Cl in place of Al to the coincidence interface of Al3Sc(111) with Ta-terminated WC-type TaN(0001)", "series": ["Guests in place of Al at the coincidence interface of Al3Sc(111) with Ta-terminated WC-type TaN(0001), in which the guest changes", "Cl in place of Al at the interfaces of Al3Sc (L12), in which the other material or the faces that meet changes"], "method": "Plane-wave PAW r²SCAN, at a cutoff of 510 eV, with no spin–orbit coupling, zero-point energy or entropy. The periodic cell has 156 sites and one guest for every 0.87 nm² of the interface, 10.0 Å from its images. Its size is fixed, and its second interface, whose atoms are held, is 14.3 Å away across the Al3Sc. The learned potential PET-MAD proposed forms at the interface from 24 starts. r²SCAN relaxed 2 of those forms, mostly the likeliest to be lowest. The perfect crystal, in a cell of 108 sites, was searched likewise. Throughout, the perfect crystal included, the guest replaces one Al atom. It may prefer another sort of site, which isn't compared here. A guest beside a vacancy wasn't tried, and a large one may lie lower there. Nor was it tried on the sites of the TaN or inside that, where it may lie lower. Relaxations ran to 0.015 eV/Å, looser than the program's default, on 4 k-points with a Gaussian smearing of 0.25 eV. Each energy is a single point on 27 k-points, at a smearing of 0.15 eV, with a search for lower electronic states, extrapolated to no smearing. In those the program solves a few k-points and interpolates to the rest, which isn't its default, and the search's trials take a coarser mesh. The other cells' meshes are about as dense. The other methods are such single points on r²SCAN's lowest structures, scaled to their own volume of Al3Sc: PBEsol (480 eV, lengths × 0.9961) and RPBE (480 eV, lengths × 1.0128). Neighbours are an element's atoms up to 1.25 times as far as its nearest. A Bader charge is left out where the program warned that the basins are ill-defined. A segregation energy is a form's energy less that of the guest's lowest form in the perfect crystal, so a negative one means that the interface binds it. Whether the guest would dissolve or precipitate isn't tested.", "known_errors": "In our tests on 6 cases at interfaces, twice the area moved the lowest segregation energy by 0.04 eV on average (8% of the mean size, and at most 0.11 eV), and the change in the work of separation by 0.07 eV on average (8% of the mean size, and at most 0.18 eV). Harder searches on other potentials found a form over 0.05 eV lower, in the bulk or at the interface, in none of 20 random cases, and on the faces in 4 of 20. None of those tests had a compound wire or SiO2. ", "lab_check": "Too few measurements could be compared to pass or fail our segregation energies at interfaces. Against the only one, a loosely measured enthalpy at Al's interface with Al₂O₃, r²SCAN bound the guest too weakly, by 57% of the measured size.", "clean_interface": {"method": "r²SCAN", "surface_cells_of_wire_and_partner": [1, 4], "angle_between_their_shortest_lattice_vectors_deg": 0.0, "wire_strain_percent": 0, "partner_principal_strains_percent": [-1.6, -1.6], "wire_thickness_A": 14.3, "partner_thickness_A": 11.1, "wire_atoms_in_a_full_layer": 12, "wire_atoms_added_at_the_interface": 0, "wires_outer_layers": [{"atoms": 12, "spacing_from_the_partners_first_layer_A": 2.37}], "pairs_across_the_interface": {"Al-N": {"shortest_A": 3.78}, "Al-Ta": {"shortest_A": 2.82, "within_3.49_A": {"pairs_per_nm2": 31.1, "mean_A": 2.85}}, "Sc-N": {"shortest_A": 4.02}, "Sc-Ta": {"shortest_A": 3.06, "within_4.08_A": {"pairs_per_nm2": 10.4, "mean_A": 3.06}}}, "work_of_separation_J_m2": 4.36, "work_of_parting_one_layer_within_the_wire_J_m2": 2.73, "found_by": "learned potentials' searches over translations and the number of the wire's formula units, with the lowest forms relaxed in r²SCAN. The orientation and termination were chosen, and the interface was kept sharp."}, "in_the_perfect_crystal": [{"form": "in place of Al", "r²SCAN": {"site_without_the_guest": {"neighbours": "4 Sc at a mean 2.89 Å and 8 Al at a mean 2.89 Å", "Voronoi_volume_A3": 17.1}, "guest_off_that_site_A": 0.39, "guest_to_neighbours_A": {"Al": [2.73, 2.76, 2.87, 2.89, 3.19, 3.21, 3.28, 3.3], "Sc": [2.74, 2.84, 2.89, 3.0]}, "guest_Voronoi_volume_A3": 18.1, "largest_move_of_the_host_A": 0.17, "guest_Bader_charge_e": -1.0}}], "at_the_interface": [{"form": "in place of Al, 3.6 Å from the plane", "such_places_per_nm2": 10.37, "r²SCAN": {"site_without_the_guest": {"neighbours": "4 Sc at a mean 2.88 Å and 8 Al at a mean 2.92 Å", "Voronoi_volume_A3": 17.3}, "guest_off_that_site_A": 0.36, "guest_to_neighbours_A": {"Sc": [2.59, 2.82, 2.83, 3.02], "Al": [2.87, 2.88, 2.91, 2.91, 3.19, 3.19, 3.29, 3.3]}, "guest_Voronoi_volume_A3": 18.3, "largest_move_of_the_host_A": 0.16, "guest_Bader_charge_e": -0.97, "segregation_energy_eV": -0.42}}, {"form": "in place of Al, 1.1 Å from the plane", "such_places_per_nm2": 10.37, "r²SCAN": {"site_without_the_guest": {"neighbours": "3 Ta at a mean 2.85 Å, 6 Al at a mean 2.93 Å, 3 Sc at a mean 2.92 Å and 1 N at a mean 3.78 Å", "Voronoi_volume_A3": 17.4}, "guest_off_that_site_A": 0.5, "guest_to_neighbours_A": {"Ta": [2.47, 2.49, 2.5], "Sc": [2.93, 2.93, 3.47], "Al": [3.09, 3.09, 3.1, 3.1, 3.5, 3.51], "N": [3.28]}, "guest_Voronoi_volume_A3": 18.1, "largest_move_of_the_host_A": 0.2, "segregation_energy_eV": 0.21}}], "lowest_form": {"segregation_energy_eV": {"r²SCAN": -0.42, "PBEsol": -0.32, "RPBE": -0.31}, "agreement": "The methods agree on the sign. In r²SCAN, PBEsol and RPBE the interface binds the guest. They span 0.11 eV, or 26% of the largest."}, "cohesion": {"method": "The cell is parted between its two materials by 13 Å of vacuum, with a dipole correction, and relaxed. The change in the work of separation is the guest's energy on the faces less that in its lowest form at the interface (Rice and Wang's measure), so a positive one strengthens it and a negative one embrittles it. This is ideal brittle parting, with no plasticity, and it matters only as far as the guest gathers there. r²SCAN relaxed 3 of the potential's forms on the faces. The two materials stay joined at the cell's second interface.", "lab_check": "This sort missed its lab check, of the sign of a guest's effect on adhesion. With the guest in the lowest form that counted on either face, r²SCAN (in some cases r²SCAN+rVV10) had the right sign in 12 of 13 cases where it lowers a measured adhesion, and in 6 of 11 where it raises one (3 of 11 before we found values on oxides' faces unsound, and stopped counting them). With the guest kept on the wire's face those were 9 of 13 and 9 of 11. Most of the measurements are loose, and a bare face can be far more reactive than a real one.", "doubts": ["Some of these results are doubtful; see the notes after them."], "with_the_guest_on_the_face_of_the_wire": {"form": "1.7 Å beyond the outermost plane of the face of Al3Sc, with one Al site left empty 2.7 Å away", "r²SCAN": {"site_without_the_guest": {"neighbours": "6 Al at a mean 2.91 Å and 3 Sc at a mean 2.95 Å"}, "guest_off_that_site_A": 2.66, "guest_to_neighbours_A": {"Al": [2.33], "Sc": [2.47]}, "largest_move_of_the_host_A": 0.22, "guest_Bader_charge_e": -0.84, "change_in_work_function_eV": -0.08, "segregation_energy_eV": -3.37}, "change_in_work_of_separation_eV_per_guest": {"r²SCAN": -2.95, "PBEsol": -2.51, "RPBE": -2.73}, "at_this_coverage": {"r²SCAN": {"J_m2": -0.54, "percent_of_the_clean_work": -12.5}}, "agreement": "The methods agree on the sign. In r²SCAN, PBEsol and RPBE it lowers the work of this parting, which may not be the easiest. They span 0.44 eV, or 15% of the largest."}, "with_the_guest_on_the_face_of_the_other_material": "No form there counted, so there's no value, though that parting may be the easier one.", "notes_on_the_results": {"doubts": ["In r²SCAN, on the faces, the cell without the guest is magnetic, which may be an artefact.", "The clean Al3Sc parts more easily within itself, so this isn't where the joint would break, and its own atoms may also gain by staying on the other face."]}}, "structure": {"about": "The lowest form at the interface, relaxed in r²SCAN, in Å, from the guest outwards. The interface is normal to z.", "cell": [[8.669, 5.005, 0.0], [-8.669, 5.005, 0.0], [-2.89, 1.668, 25.415]], "atoms": "Cl 0.00 0.00 0.00; Sc -1.54 0.88 1.89; Sc 1.25 2.51 -0.31; Sc -1.55 -2.35 -0.31; Al 1.41 0.99 2.29; Al -0.16 -1.73 2.29; Al 2.89 0.07 -0.35; Al 1.38 -2.54 -0.35; Sc 1.26 -0.73 -2.65; Al -1.66 2.70 -0.34; Al -3.17 0.08 -0.35; Al -0.18 1.79 -2.76; Al -1.64 -0.75 -2.76; Al 2.76 -1.60 2.17; Al -0.10 3.38 2.16; Al -2.98 -1.62 2.17; Al 2.70 1.74 -2.68; Al -0.16 -3.22 -2.68; Al -3.05 1.75 -2.71; Ta 1.32 -0.77 4.43; Sc 4.21 0.91 1.95; Ta -0.13 1.73 4.52; Ta -1.56 -0.77 4.52; Sc 4.18 -2.42 -0.32; Al 2.75 3.40 2.16; Al -1.57 -4.09 2.16; Al 4.18 -0.76 -2.72; Al 2.75 -3.25 -2.72; Al -3.06 3.38 2.18; Al -4.46 0.94 2.18; Al -4.48 -2.40 -0.33; Al 1.29 0.91 -5.06; Al -0.15 -1.58 -5.06; Sc -4.50 -0.77 -2.71; Sc -1.61 0.92 -5.09; Ta 2.79 1.74 4.54; Ta -0.12 -3.30 4.54; Al 5.67 0.10 -0.34; Ta -3.01 1.73 4.50; Al -5.92 0.04 -0.34; Al 2.74 -1.59 -5.06; Al -0.15 3.42 -5.06; Al -3.04 -1.59 -5.06; N 1.32 0.89 5.96; N -0.12 -1.61 5.96; Ta 4.21 -0.77 4.51; N -1.57 0.90 5.98; Ta -1.57 4.22 4.43; Ta 1.33 4.22 4.51; Ta -4.45 -0.77 4.43; Ta -3.00 -3.27 4.51; Al 5.62 1.75 -2.69; Sc 4.17 0.91 -5.07; Sc 1.29 -4.08 -5.07; Al 2.72 3.41 -5.06; Al -1.60 -4.07 -5.05; N 2.76 -1.60 5.96; Al -4.50 0.93 -5.06; N -0.13 3.40 5.96; N -3.01 -1.60 5.96; N 4.22 0.90 5.98; Al -0.16 0.09 -7.42; N -3.01 3.40 5.96; N -4.46 0.89 5.96; Ta 1.32 -0.77 7.40; Ta -0.12 1.73 7.40; Ta -1.57 -0.77 7.40; Sc 7.08 -0.73 -2.71; Ta -5.90 1.73 4.51; Sc -7.36 0.89 1.95; Al 5.61 -1.59 -5.06; Al -7.38 -0.74 -2.69; Al 2.76 0.09 -7.42; Al 1.30 -2.45 -7.42; Sc 1.30 2.58 -7.45; Sc -1.59 -2.43 -7.45; Al -1.59 2.55 -7.42; Al -3.02 0.09 -7.42; Ta 2.77 1.73 7.41; Ta -0.12 -3.27 7.41; Ta -3.01 1.73 7.40; Al 8.50 0.07 -0.34; N -5.89 -1.60 5.97; Ta 4.21 -0.77 7.40; Ta 1.32 4.23 7.40; Ta -1.57 4.23 7.39; Ta -4.46 -0.77 7.39; Sc 4.19 -2.43 -7.46; Al 4.19 2.55 -7.42; Al -0.12 -4.91 -7.43; N 1.32 0.90 8.85; N -0.12 -1.60 8.85; N -1.57 0.90 8.85; Al 5.61 0.09 -7.42; N 7.10 0.88 5.97; N 2.76 -1.60 8.85; Ta 5.66 1.73 7.40; N -0.13 3.40 8.85; N -3.02 -1.60 8.85; Al -5.94 0.09 -7.42; N -7.34 0.89 5.98; Ta -5.90 1.73 7.40; Sc 1.31 -0.77 -9.70; N 4.21 0.90 8.86; N 2.77 3.40 8.85; N -3.01 3.40 8.85; N -4.46 0.90 8.85; Al -0.19 1.70 -9.89; Al -1.57 -0.70 -9.89; Ta 1.32 -0.77 10.31; Al 2.82 1.70 -9.89; Al -0.07 -3.30 -9.89; Ta -0.13 1.73 10.30; Ta -1.57 -0.77 10.30; Al -2.96 1.70 -9.89; Sc -4.46 -0.77 -9.70; Al 4.20 -0.70 -9.89; Al 2.70 -3.30 -9.89; Ta 2.76 1.73 10.30; Ta -0.13 -3.27 10.30; Ta -3.02 1.73 10.30; Ta 4.21 -0.77 10.30; Ta 1.32 4.24 10.30; Ta -1.57 4.24 10.31; Ta -4.46 -0.77 10.31; N 7.10 0.89 8.85; Al 5.59 1.70 -9.89; N -7.35 0.90 8.86; N 1.31 0.89 11.74; N -0.12 -1.60 11.74; N -1.58 0.90 11.74; Ta 5.65 1.73 10.30; Ta -5.91 1.73 10.30; Sc 7.09 -0.77 -9.70; N 2.75 -1.60 11.74; Ta -0.13 0.07 -12.22; N -0.14 3.41 11.74; N -3.03 -1.60 11.74; Al -7.35 -0.70 -9.89; N 4.20 0.90 11.74; Ta 1.31 2.57 -12.17; Ta -1.57 -2.44 -12.17; Ta 2.76 0.07 -12.22; Ta 1.31 -2.44 -12.22; N 2.77 3.41 11.74; Ta -3.02 0.07 -12.22; N -3.01 3.41 11.74; N -4.46 0.89 11.74; Ta 4.20 -2.44 -12.17; Ta 4.20 2.57 -12.22; Ta 5.65 0.07 -12.22; Ta 2.76 -4.94 -12.22; N 7.09 0.89 11.74; N -7.35 0.90 11.74; Ta 7.09 -2.44 -12.22; Ta 8.54 0.07 -12.22"}, "run_times": ["relaxations with the learned potential PET-MAD, which propose the guest's sites, 3 runs (108 to 156 atoms): 88 to 192 s each on 16 vCPUs (AMD EPYC, Intel Xeon).", "r²SCAN relaxation, 11 runs (108 to 156 atoms): 79 to 1,335 s each on 8 vCPUs (AMD EPYC).", "r²SCAN single point, with a search for lower electronic states, in the DFT code, 2 runs (108 atoms): 346 to 355 s each on 8 vCPUs (AMD EPYC, Intel Xeon).", "PBEsol stresses of the perfect crystal, for its lattice, in the DFT code (4 atoms): 5 s on 16 vCPUs (AMD EPYC).", "PBEsol single point, with a search for lower electronic states, in the DFT code, 2 runs (108 atoms): 118 to 137 s each on 8 vCPUs (AMD EPYC, Intel Xeon).", "RPBE stresses of the perfect crystal, for its lattice, in the DFT code (4 atoms): 5 s on 16 vCPUs (AMD EPYC).", "RPBE single point, with a search for lower electronic states, in the DFT code, 2 runs (108 atoms): 133 to 166 s each on 8 vCPUs (AMD EPYC, Intel Xeon).", "r²SCAN single point, with a search for lower electronic states, in the DFT code, 3 runs (156 atoms): 835 to 1,375 s each on 16 vCPUs (AMD EPYC, Intel Xeon).", "PBEsol single point, with a search for lower electronic states, in the DFT code, 4 runs (156 atoms): 24 to 45 s each on one H200.", "PBEsol single point, with a search for lower electronic states, in the DFT code (156 atoms): 716 s on 16 vCPUs (Intel Xeon).", "RPBE single point, with a search for lower electronic states, in the DFT code, 4 runs (156 atoms): 24 to 47 s each on one H200.", "RPBE single point, with a search for lower electronic states, in the DFT code (156 atoms): 567 s on 16 vCPUs (AMD EPYC).", "r²SCAN single point, with a search for lower electronic states, in the DFT code, 3 runs (156 atoms): 238 to 252 s each on one H200."]}